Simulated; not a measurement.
{"formula": "CuGa2Cl8", "space_group": "P2_1/c", "property": "relaxed structure and formation energy", "method": {"name": "r²SCAN+rVV10", "program": "dft", "known_error": "On layered crystals in our tests, it missed measured formation enthalpies by 0.08 eV per atom and volumes by 1.9% on average. Its competing phases and elements may have used any of our builds. Put on one zero, their energies agreed within 0.13 meV per atom in nine of ten, but about one magnetic run in fifty ended in another state."}, "notes": ["A learned potential took the relaxation's first steps, and DFT finished it. No distortion of lower symmetry was looked for, except any that an order of spins or orbitals brings, so the crystal may be unstable against one.", "The hull is built from a list of measured and predicted phases of these elements, in the same method. Most of those were relaxed by a learned potential and then loosely by DFT, which in a few left the potential's cell as it was.", "In our tests the cohesive energies of 22 transition metals missed by 0.4 eV per atom on average, and a compound carries its elements' errors in proportion.", "A label such as Cl1 counts that element's sites, in the structure's order.", "The formation energy is relative to fcc Cu, α-Ga and Cl₂ molecules.", "Our list of phases has no other structure of this formula, so none was compared.", "Without a U, the gap in r²SCAN+rVV10 of a compound with moments on an open d shell can be several times too narrow.", "r²SCAN+rVV10 can choose the wrong magnetic order, or give one to a crystal that really has none."], "caution": "Some of these results are doubtful; see the notes after them.", "values": {"formation_energy_eV_per_atom": -1.222, "energy_above_hull_meV_per_atom": 0, "cohesive_energy_eV_per_atom": 3.1, "band_gap_eV": 1.22, "gap_is_direct": true, "least_direct_gap_eV": 1.22, "density_g_per_cm3": 2.89, "volume_Å3_per_atom": 25.46, "magnetic_order": "ferromagnetic", "kind_of_order_is_decided_in_this_method": false, "net_moment_μB_per_formula_unit": 1.0, "dimensions_of_bonding": 2, "is_polar": false, "nearest_neighbours_Å": {"Ga–Cl": 2.12, "Cu–Cl": 2.31}, "neighbours": {"Cu": "6 Cl (4 at 2.31 and 2 at 2.82 Å) [CuCl₆ octahedron, uneven bonds, angles 87 to 93°]", "Ga": "4 Cl at 2.12 to 2.26 Å [GaCl₄ tetrahedron, angles 92 to 117°]", "Cl1": "1 Ga at 2.25 Å and 1 Cu at 2.31 Å (Ga–Cl–Cu 89°)", "Cl2": "1 Ga at 2.15 Å and 1 Cu at 2.82 Å (Ga–Cl–Cu 120°)", "Cl3": "1 Ga at 2.26 Å and 1 Cu at 2.31 Å (Ga–Cl–Cu 89°)", "Cl4": "1 Ga at 2.12 Å"}, "shortest_distances_of_other_pairs_Å": {"Cu–Ga": 3.19}, "lowest_mixture_of_other_formulas": [{"formula": "GaCl3", "space_group": "P2_1/c", "share_of_atoms": 0.727, "formation_energy_eV_per_atom": -1.366, "structure_is_by_analogy": true}, {"formula": "CuCl2", "space_group": "C2/m", "share_of_atoms": 0.273, "formation_energy_eV_per_atom": -0.804, "structure_is_from": "the Materials Project"}], "energy_above_that_mixture_meV_per_atom": -9}, "measured": ["Measured at an unlisted temperature: a = 6.543 Å, b = 7.406 Å, c = 12.258 Å and β = 93.90° (Comptes Rendus Hebdomadaires des Seances de l'Academie des Sciences, Serie C, Sciences Chimiques 295, 171, 1982; COD 1530952). The relaxed volume is 5.5% smaller. In the measured cell, the relaxed fractional coordinates put every atom within 0.17 Å of its measured place.", "Measured: volume 26.94 Å³/atom (diffraction)."], "structure": {"cell": {"a": 6.351, "b": 7.35, "c": 12.016, "beta": 93.21}, "sites": [["Cu", "2a", 0, 0, 0], ["Ga", "4e", 0.1895, 0.2374, 0.6919], ["Cl", "4e", 0.1328, 0.7309, 0.3942], ["Cl", "4e", 0.1716, 0.2259, 0.3687], ["Cl", "4e", 0.3046, 0.0042, 0.1142], ["Cl", "4e", 0.3543, 0.0064, 0.6372]], "relaxed_in": "r²SCAN+rVV10", "before_relaxation": {"source": "a measured one from the Crystallography Open Database", "space_group": "P2_1/c", "cell": {"a": 6.543, "b": 7.406, "c": 12.258, "beta": 93.9}, "sites": [["Cu", "2a", 0, 0, 0], ["Ga", "4e", 0.1927, 0.235, 0.6852], ["Cl", "4e", 0.1175, 0.739, 0.4034], ["Cl", "4e", 0.168, 0.2287, 0.3567], ["Cl", "4e", 0.3001, 0.0099, 0.1086], ["Cl", "4e", 0.3591, 0.0092, 0.6368]]}}, "notes_on_the_results": {"notes": ["The lowest orders that were compared lie within 1 meV per magnetic atom of each other, so in this method the crystal would order only below about 10 K, if at all, unless other pairs of spins couple more strongly.", "Its volume ends 5% smaller than in the measured structure from which it began. The calculation leaves out thermal and zero-point expansion.", "Through its 6 Cl, Cu shares edges with 2 Ga, and corners with 2 Ga. Through its 4 Cl, Ga shares an edge with 1 Cu, and a corner with 1 Cu.", "The strongest bonds, judged by their lengths, form layers, and the shortest contact between those is Cl–Cl at 3.47 Å.", "The GaCl₃ in the mixture lies 5 meV per atom below a measured form, which is in space group C2/m (COD 8103997).", "The magnetic order is undecided, since the lowest states are too close to rank with confidence.", "The band gap is direct, at the zone-boundary point k = (0.5, 0, 0). Both edges of the gap belong to the minority spin. The conduction bands are as low at a point near k = (0.33, 0, 0.33), to within 0.01 eV. Here k is in the reciprocal axes of the conventional cell."]}, "run_times": {"relaxation_and_ground_state": ["The learned potential PET-MAD, first guess at the structure, which DFT may not use (22 atoms): 14 s on 4 vCPUs (AMD EPYC).", "r²SCAN+rVV10 single point, 11 runs (spin-polarised): from 10 s (22 atoms, 16 k-points, light settings) to 19 s (44 atoms, 8 k-points, light settings) on 16 vCPUs, summing to 2.5 min.", "r²SCAN+rVV10 single point (22 atoms, 16 k-points, light settings): 8 s on 4 vCPUs (AMD EPYC).", "r²SCAN+rVV10 relaxation, 5 runs (spin-polarised): from 10 s (22 atoms, 16 k-points, 2 steps) to 71 s (44 atoms, 36 k-points, 2 steps) on 16 vCPUs (AMD EPYC), summing to 2.7 min.", "r²SCAN+rVV10 single point with band energies, 2 runs (22 atoms, 72 k-points, spin-polarised): 29 s (bands at 16 k-points) and 36 s (bands at 54 k-points) on 16 vCPUs (AMD EPYC).", "Together these used 1.7 vCPU-hours."]}}